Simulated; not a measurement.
{"formula": "Mg3V2O8", "space_group": "Cmce", "property": "core-level binding energy in X-ray photoemission", "of": {"line": "V 2p3/2"}, "method": {"name": "HSE06 without the valence electrons' spin–orbit coupling, with a core electron taken out of one atom in a supercell of 104 atoms, and the valence electrons relaxed (ΔSCF)", "program": "dft", "known_error": "In our tests without moments, this calculation in HSE06 put 15 measured lines of elements past Ti too low by 0.4 to 2.8 eV, so only differences between one element's crystals should be set against measurements."}, "notes": ["The hole leaves the supercell charged. The DFT code adds 0.55 eV for its periodic images, with the electrons' permittivity of 3.5 to 3.6 that it gives in r²SCAN.", "Counted from the valence band's top, an energy tells as much of that top as of the atom's charge, and a spectrum that is counted from the Fermi level would lie higher.", "The energies are the calculation's own, with no measured line to set their scale. In the supercell, the DFT code's search for a lower state of the electrons was off. Satellites, vibrations and surfaces are left out.", "The remaining notes are on the crystal's structure and ground state.", "In our tests on thirteen oxides of pentavalent V, the gap in r²SCAN was from 13% narrower than the measured one to 30% wider, and more often wider."], "caution": "The crystal's structure or ground state is in some doubt; see the notes after the results.", "values": {"binding_energy_from_the_valence_band_top_eV": 514.23, "counted_from": "the valence band's top"}, "structure": {"cell": {"a": 6.032, "b": 11.436, "c": 8.292}, "sites": [["Mg", "4a", 0, 0, 0], ["Mg", "8e", 0.25, 0.1357, 0.25], ["V", "8f", 0, 0.1203, 0.6197], ["O", "8f", 0, 0.0024, 0.2458], ["O", "8f", 0, 0.2482, 0.7262], ["O", "16g", 0.2285, 0.1176, 0.501]], "relaxed_in": "r²SCAN", "starting_structure": "a calculated one from the Materials Project"}, "ground_state": {"method": "r²SCAN", "program": "dft", "energy_above_hull_meV_per_atom": 0, "magnetic_order": "none"}, "notes_on_the_results": {"notes": ["The same calculation in plain r²SCAN gives 517.32 eV. Part of that difference is the core's own, and alike in all of the element's crystals.", "The remaining notes are on the crystal's structure and ground state.", "Learned potentials relaxed some other structures of this formula and put them higher, and DFT didn't calculate them, so one may still be lower."]}, "run_times": {"this_property": ["HSE06 single point (26 atoms, 3×3×3 k-mesh): 17 s on 16 vCPUs (AMD EPYC).", "r²SCAN DFPT permittivity and Born charges with their ground state (26 atoms, 45 k-points, 45-point k-mesh for the density and further k-points of its own for the field's response): 12 s on 16 vCPUs (AMD EPYC).", "pydefect, image-charge correction: 1 s on 4 vCPUs (AMD EPYC).", "HSE06 ΔSCF core-level binding energy from a ground state and a spin-polarised core-hole run (104 atoms, 4 k-points): 20 min on 32 vCPUs (AMD EPYC).", "r²SCAN single point (26 atoms, 16 k-points): 8 s on 4 vCPUs (AMD EPYC).", "r²SCAN ΔSCF core-level binding energy from a ground state and a spin-polarised core-hole run (104 atoms, 4 k-points): 75 s on 16 vCPUs (AMD EPYC).", "Together these used 11 vCPU-hours."]}}